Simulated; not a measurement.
{"formula": "Cs2BaNp2O7", "space_group": "I4/mmm", "property": "effective masses", "method": {"name": "r²SCAN without spin–orbit coupling or phonons, as the bare bands' conductivity masses, averaged over each edge's carriers at 300 K", "program": "The DFT code and BoltzTraP2 26.3.1"}, "notes": ["A carrier's mass is the harmonic mean over directions.", "The distance to the next band is the least at one k-point, among the states within 0.1 eV of the edge.", "The moments are held in their order, which a real crystal may have lost at 300 K. Another order, even of nearly the same energy, can halve or double a heavy mass.", "Values are capped at 50 mₑ. A heavier mass is only rough, and the interpolation's noise can make it far too light.", "In reality an actinide's 5f bands are much changed by spin–orbit coupling and by correlation, which are left out, so the figures for any edge that is made of them are only a rough guide.", "The remaining notes are on the crystal's structure and ground state.", "A partly filled 5f shell has several states in r²SCAN, and a calculation can end in one that is up to 0.1 eV per atom above the lowest, with another gap and another ranking of the magnetic orders.", "The ground state's moments on neptunium are the spins alone, without the orbital moments that spin–orbit coupling brings. The real moments on neptunium, and their order, may be quite different, or they may vanish.", "r²SCAN puts the filled 5f levels of neptunium too high and the empty ones too low, so the real gap may be much wider than r²SCAN's, as it was by 1.5 to 2 eV in our tests of three dioxides.", "The ground state's two gaps alone don't show whether spin–orbit coupling has inverted the bands.", "With spin–orbit coupling a gap in r²SCAN is usually too narrow, unless the bands are inverted, so it needn't be nearer the real one than the gap without.", "r²SCAN can choose the wrong magnetic order, or give one to a crystal that really has none."], "caution": "Some of these results are doubtful; see the notes after them.", "structure": {"cell": {"a": 4.396, "c": 23.516}, "sites": [["Cs", "4e", 0, 0, 0.1911], ["Ba", "2a", 0, 0, 0], ["Np", "4e", 0, 0, 0.4086], ["O", "2b", 0, 0, 0.5], ["O", "4e", 0, 0, 0.3257], ["O", "8g", 0, 0.5, 0.0835]], "relaxed_in": "r²SCAN", "starting_structure": "a calculated one from the Alexandria database"}, "values": {"electron_mass_mₑ": 6.8, "electron_masses_by_direction_mₑ": {"in the ab plane": 4.5, "along c": "over 50"}, "electron_density_of_states_mass_mₑ": 15, "effective_density_of_conduction_states_at_300_K_per_cm3": 1.4e+21, "distance_to_the_next_conduction_band_of_its_spin_eV": 0.0, "hole_mass_mₑ": "over 50", "hole_masses_by_direction_mₑ": {"in the ab plane": "over 50", "along c": "over 50"}, "hole_density_of_states_mass_mₑ": 29, "effective_density_of_valence_states_at_300_K_per_cm3": 4e+21, "distance_to_the_next_valence_band_of_its_spin_eV": 0.0}, "ground_state": {"method": "r²SCAN", "program": "dft", "energy_above_hull_meV_per_atom": 24, "magnetic_order": "antiferromagnetic"}, "notes_on_the_results": {"notes": ["Spin–orbit coupling, which is left out, takes much of r²SCAN's gap, so the real masses may be far from these, and even several times lighter.", "Electrons: 4.55 mₑ in the ab plane and 3400 along c, with a harmonic mean of 6.83. Their density-of-states mass, with all bands and valleys, is 14.5 mₑ. Two bands of one spin meet at the edge, to within 5 meV.", "Holes: 69 mₑ in the ab plane and 9100 along c, with a harmonic mean of 100. Their density-of-states mass, with all bands and valleys, is 29.4 mₑ. Two bands of one spin meet at the edge, to within 5 meV.", "The gap of these bands, 0.79 eV, is well under HSE06's, 3.11, so their edges may be other states than the real ones, or have other shapes.", "The magnetic cell is twice as large as the crystal's primitive cell. That folds the bands, so the next band can be the same one, brought from another wavevector.", "The remaining notes are on the crystal's structure and ground state.", "In rougher runs, whose k-points may differ, another magnetic order lies only 0.1 meV per Np above the one that is given, and has a gap in r²SCAN that is about 0.3 eV narrower."], "on_the_method": {"known_error": "We have no test on magnets or on bands as narrow as its electrons' and holes', whose masses depend strongly on the functional, and whose real carriers often hop as small polarons."}}, "run_times": {"this_property": ["r²SCAN single point with band energies, 5 runs (24 atoms, 256 k-points, spin-polarised): from 1.7 min (bands at 35 k-points) to 5.3 min (bands at 183 k-points) on 16 vCPUs (Intel Xeon), summing to 19 min.", "BoltzTraP2, band interpolation and Boltzmann transport (24 atoms, 12 bands, 275 irreducible k-points): 6 s on 4 vCPUs (AMD EPYC).", "Together these used 5.0 vCPU-hours."]}}